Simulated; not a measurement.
{"formula": "RbCoFeCl6", "space_group": "C2", "property": "effective masses", "method": {"name": "r²SCAN+U+rVV10 without spin–orbit coupling or phonons, as the bare bands' conductivity masses, averaged over each edge's carriers at 300 K", "program": "The DFT code and BoltzTraP2 26.3.1"}, "notes": ["A carrier's mass is the harmonic mean over directions.", "The distance to the next band is the least at one k-point, among the states within 0.1 eV of the edge.", "A density-of-states mass is that of one band with both spins which would hold as many carriers.", "The moments are held in their order, which a real crystal may have lost at 300 K. Another order, even of nearly the same energy, can halve or double a heavy mass.", "Values are capped at 50 mₑ. A heavier mass is only rough, and the interpolation's noise can make it far too light.", "These masses can depend strongly on the U, and with the same U two codes differed by a quarter in one of our tests. Real carriers in such a crystal may hop as small polarons, which are left out.", "Coordinates of k are in the reciprocal axes of the conventional cell.", "The remaining notes are on the crystal's structure and ground state.", "The crystal's structure is within 0.1 Å of space group P312.", "In our tests on five chlorides and bromides, the gap in r²SCAN with a U was up to 1.5 eV too narrow.", "r²SCAN+U+rVV10 can choose the wrong magnetic order, or give one to a crystal that really has none.", "With a U, an order of the d orbitals can distort a crystal far more than it really does."], "caution": "Some of these results are doubtful; see the notes after them.", "structure": {"cell": {"a": 6.247, "b": 10.867, "c": 7.276, "beta": 90.04}, "sites": [["Rb", "2a", 0, 0, 0], ["Co", "2b", 0, 0.6668, 0.5], ["Fe", "2b", 0, 0.3342, 0.5], ["Cl", "4c", 0.1263, 0.4975, 0.6922], ["Cl", "4c", 0.1789, 0.1859, 0.69], ["Cl", "4c", 0.1867, 0.8181, 0.6883]], "relaxed_in": "r²SCAN+U+rVV10 (U = 2.3 eV on Co and 2.5 eV on Fe)", "starting_structure": "a calculated one from the Alexandria database"}, "values": {"electron_mass_mₑ": 28, "electron_masses_by_direction_mₑ": {"along a": 18, "along b": 22, "along c": "over 50"}, "electron_density_of_states_mass_mₑ": 14, "effective_density_of_conduction_states_at_300_K_per_cm3": 1.4e+21, "conduction_bottom_at": "zone-boundary point k = (0, 1, 0)", "distance_to_the_next_conduction_band_of_its_spin_eV": 0.0, "distance_to_the_conduction_bottom_of_the_other_spin_eV": 3.36, "hole_mass_mₑ": 6.3, "hole_masses_by_direction_mₑ": {"along b": 3.9, "along a": 4.7, "along c": "over 50"}, "hole_density_of_states_mass_mₑ": 7.3, "effective_density_of_valence_states_at_300_K_per_cm3": 4.9e+20, "valence_top_at": "zone-boundary point k = (0, 0, 0.5)", "distance_to_the_next_valence_band_of_its_spin_eV": 0.0, "distance_to_the_valence_top_of_the_other_spin_eV": 0.04}, "ground_state": {"method": "r²SCAN+U+rVV10", "program": "dft", "energy_above_hull_meV_per_atom": 30, "magnetic_order": "ferromagnetic", "kind_of_order_is_decided_in_this_method": false}, "notes_on_the_results": {"notes": ["Electrons, whose edge lies at the zone-boundary point k = (0, 1, 0): 18.2 mₑ along a, 21.9 along b and 120 along c, with a harmonic mean of 27.5. Their density-of-states mass, that of one band with both spins which would hold as many carriers as all their valleys do, is 14.3 mₑ. At the edge's own wavevector, the next band of its spin lies 0.11 eV higher. Among the states within 0.1 eV of the edge, that vertical distance falls to zero. The other spin's edge lies about 3.36 eV higher.", "Holes, whose edge lies at the zone-boundary point k = (0, 0, 0.5): 3.87 mₑ along b, 4.73 along a and 200 along c, with a harmonic mean of 6.32. Their density-of-states mass, that of one band with both spins which would hold as many carriers as all their valleys do, is 7.27 mₑ. At the edge's own wavevector, the next band of its spin lies 0.04 eV lower. Among the states within 0.1 eV of the edge, that vertical distance falls to zero. The other spin's edge lies about 0.04 eV lower.", "The remaining notes are on the crystal's structure and ground state.", "The crystal's relaxation began in space group P312 with 9 atoms in the primitive cell, and didn't keep that symmetry.", "The magnetic order is undecided, since the lowest states are too close to rank with confidence."], "on_the_method": {"known_error": "We have no test on magnets or on bands as narrow as its electrons' and holes', whose masses depend strongly on the functional and the U, and whose real carriers often hop as small polarons."}}, "run_times": {"this_property": ["r²SCAN+U+rVV10 single point with band energies, 6 runs (9 atoms, 160 k-points, spin-polarised): from 25 s (bands at 1 k-point) to 61 s (bands at 320 k-points) on 16 vCPUs (Intel Xeon), summing to 4.5 min.", "BoltzTraP2, band interpolation and Boltzmann transport (9 atoms, 11 bands, 544 irreducible k-points): 8 s on 4 vCPUs (Intel Xeon).", "Together these used 72 vCPU-minutes."]}}